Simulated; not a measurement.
{"formula": "Pd3Pt2Sb2", "space_group": "C2/m", "property": "Bader charges", "method": {"name": "r²SCAN, with Bader's analysis of the density", "program": "our DFT code", "known_error": "In our tests on over 100 crystals, our DFT code's and VASP's mean charges of an element differed by 0.01 e in the median, and by about 0.3 e at most, in perchlorates, where our DFT code's match a calculation with all the electrons."}, "notes": ["A Bader charge is not an oxidation state: in a salt it's usually smaller, and in an alloy it also counts how the atoms share the space.", "Our own script averages the atoms' charges, and gives any maximum of the density on a bond between two like atoms of a non-metal or metalloid to those atoms.", "Electrons between the atoms, as in an electride, count as an atom's unless the density has a maximum there.", "The values leave out spin–orbit coupling."], "structure": {"cell": {"a": 8.718, "b": 3.897, "c": 8.276, "beta": 118.21}, "sites": [["Pd", "2a", 0, 0, 0], ["Pd", "4i", 0.2725, 0, 0.3893], ["Pt", "4i", 0.2294, 0, 0.8572], ["Sb", "4i", 0.4884, 0, 0.7448]], "relaxed_in": "r²SCAN", "starting_structure": "a calculated one from the Alexandria database"}, "values": {"mean_charges_e": {"Pd": -0.17, "Pt": -0.5, "Sb": 0.76}, "mean_basin_volumes_Å3": {"Pd": 17.0, "Pt": 18.9, "Sb": 17.5}}, "ground_state": {"method": "r²SCAN", "program": "our DFT code", "energy_above_hull_meV_per_atom": 60, "magnetic_order": "none"}, "run_times": {"this_property": ["Our DFT code, r²SCAN single point with Bader charges (7 atoms, 800 k-points): 8 s on 16 vCPUs (AMD EPYC)."]}}